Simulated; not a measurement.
{"formula": "Sr2Ni4GeSb3", "space_group": "P-4m2", "property": "electric field gradients and quadrupole couplings", "method": {"name": "r²SCAN", "program": "our DFT code", "known_error": "In our tests on 74 crystals, 83 quadrupole couplings of various elements lay typically 10% from the measured ones, and within 25% four times in five, though small ones can be far off."}, "notes": ["The gradients are for atoms at rest. Vzz is the tensor's principal value of largest size. A coupling is the size of eQVzz/h, for the isotope's tabulated quadrupole moment Q (Stone, IAEA, INDC(NDS)-0833, 2021). A site's number counts its element's sites in the structure's order.", "Spin–orbit coupling is left out, which can move the gradients at and beside Sb. In our tests it moved some heavy elements' by next to nothing, and Bi's in Bi₂Se₃ by over half."], "caution": "Some of these results are doubtful; see the notes after them.", "values": {"sites": {"Sr": {"Vzz_1e21_V_per_m2": 1.14, "asymmetry": 0.62, "isotope": "87Sr", "quadrupole_coupling_size_MHz": 8.44, "highest_NQR_line_MHz": 1.36}, "Ni1": {"Vzz_1e21_V_per_m2": 0.32, "asymmetry": 0.0, "isotope": "61Ni", "quadrupole_coupling_size_MHz": 1.27, "highest_NQR_line_MHz": 0.636}, "Ni2": {"Vzz_1e21_V_per_m2": -0.02}, "Ni3": {"Vzz_1e21_V_per_m2": -2.23, "asymmetry": 0.61, "isotope": "61Ni", "quadrupole_coupling_size_MHz": 8.72, "highest_NQR_line_MHz": 4.62}, "Ge": {"Vzz_1e21_V_per_m2": -11.1, "asymmetry": 0.0, "isotope": "73Ge", "quadrupole_coupling_size_MHz": 52.6, "highest_NQR_line_MHz": 8.77}, "Sb1": {"Vzz_1e21_V_per_m2": -18.5, "asymmetry": 0.0, "Vzz_axis": "along c", "isotope": "121Sb", "quadrupole_coupling_size_MHz": 242, "highest_NQR_line_MHz": 72.7}, "Sb2": {"Vzz_1e21_V_per_m2": 3.78, "asymmetry": 0.28, "Vzz_axis": "along c (towards a neighbouring Ni)", "isotope": "121Sb", "quadrupole_coupling_size_MHz": 49.7, "highest_NQR_line_MHz": 14.7}}}, "structure": {"cell": {"a": 4.4, "c": 10.196}, "sites": [["Sr", "2g", 0, 0.5, 0.25], ["Ni", "1a", 0, 0, 0], ["Ni", "1b", 0.5, 0.5, 0], ["Ni", "2g", 0, 0.5, 0.6176], ["Ge", "1c", 0.5, 0.5, 0.5], ["Sb", "1d", 0, 0, 0.5], ["Sb", "2g", 0, 0.5, 0.872]], "relaxed_in": "r²SCAN", "starting_structure": "a calculated one from the Alexandria database"}, "ground_state": {"method": "r²SCAN", "program": "our DFT code", "energy_above_hull_meV_per_atom": 57, "magnetic_order": "none"}, "notes_on_the_results": {"notes": ["By Löwdin's projections, Sb1's p orbital along the axis of Vzz holds 1.31 electrons, and the two across it 1.08 each on average; Sb2's p orbital along the axis of Vzz holds 1.22 electrons, and the two across it 1.26 each on average. These counts move charge from anions to cations, so they compare only between sites with like neighbours, and to about 0.03 electron. In our tests such counts followed large changes of a gradient, but not always those of about 10%.", "The gradient at Ni1, Ni2 and Ni3 is less sure than the known error says. In our repeats of gradients over 0.3 × 10²¹ V/m² that passed our other checks, our DFT code's and VASP's sizes differed by over a quarter at 17 of 48 sites of Ni and 12 of 44 of Ir, against 4% of all others.", "At Sr, Ni1, Ni2, Ni3 and Ge, a coarser mesh of k-points may change the gradient by up to a quarter, or by 0.04 × 10²¹ V/m² where it is small.", "At Ni2 the asymmetry comes out as 0.00, and 61Ni's coupling and highest NQR line as 0.076 and 0.038 MHz. Only Vzz is given as a value, and it shows only that the gradient is near zero, since in a metal so small a one may be mostly the k-mesh's noise."]}, "run_times": {"this_property": ["Our DFT code, r²SCAN single point with electric field gradients, 2 runs (10 atoms): 24 s (968 k-points) and 41 s (2,028 k-points) on 16 vCPUs (AMD EPYC).", "Our DFT code, r²SCAN single point (10 atoms, 432 k-points): 51 s on 4 vCPUs (AMD EPYC).", "Together these used 21 vCPU-minutes."]}}